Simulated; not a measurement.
{"material": "MgIr₂ on Si(110)", "family": "metallic compounds on silicon and germanium", "design": {"semiconductor": "Si", "face": "(110)", "contact": "MgIr2"}, "name": "MgIr₂ on Si(110)", "semiconductor": "Si", "semiconductor_face": "(110)", "contact": "MgIr2", "contact_structure": "relaxed from COD 7222586", "contact_space_group": "P6_3/mmc", "spin": "none, so any magnetic order is left out", "terminating_element": null, "segregated_element": null, "method": "Periodic cells of alternating semiconductor and contact, each with two interfaces and its own orientation of the contact, which takes the strain. The learned potential PET-MAD chose each cell's endings and arrangement. Our DFT code then relaxed all but the semiconductor's middle in r²SCAN (PAW, 480 eV). A barrier joins r²SCAN's Fermi level to the bulk's HSE06 band edges through the electrostatic potential in that middle, with spin–orbit coupling in the valence edge. It and the interface energy are means of the cell's two interfaces. The interface energy is against the bulk semiconductor and the strained contact, whose strain energy is the learned potential's, at the chemical potentials given, which are in the middle of any range that is left free, and against the pure element for any added atoms. That with no reservoir has each cell at the potentials that favour it least, of those that the two crystals allow. A relaxation has settled once its forces are under 0.12 eV/Å and the next step promises under 0.03 eV, or once they are under 0.35 eV/Å and two steps have gained under 0.03 eV.", "check_against_measurements": {"summary": "This method failed its comparison with measurements on such contacts. Against published barriers of 12 compound contacts on Si and Ge, half of them sputtered nitrides and most with one reading, it was 0.30 eV off (root mean square). The difference between two contacts was 0.36 eV off, which is worse than the 0.26 eV of predicting none, and had the right sign in only 7 of 18 pairs that differ by 0.2 eV or more. Three of the nitrides, including the worst miss, had an amorphous layer at the interface, which the calculation lacks, but it fails without them too. SiGe and interface energies are unchecked. So these values are this method's, and aren't known to be a real contact's.", "properties": {}}, "notes": ["every interface is clean and at 0 K; the search lets the outer 3 to 4 Å of each crystal mix, which for a reactive metal can take up most or all of the contact, as that may be only 11 Å thick", "the search is short and can miss the lowest arrangement, and the barriers have no image lowering or band bending", "the k-mesh is shifted to leave out the zone's centre, so states at a band's very edge aren't sampled; a negative barrier means that the Fermi level lies in the band, and its size is rough", "VASP supplied the band edges' small steps from the k-mesh to the true extrema, and the spin–orbit shift"], "caution": "Some of these results are doubtful; see the notes after them.", "electron_barrier_eV": 0.65, "hole_barrier_eV": 0.47, "hse06_band_gap_eV": 1.12, "interface_energy_J_per_m2": -0.77, "interface_energy_with_no_reservoir_J_per_m2": -0.69, "values_are": "means over the cells", "cells_without_a_result": 0, "barrier_standard_error_eV": 0.14, "barrier_standard_error_is": "from the 0.14 eV by which such a contact's cells usually scatter", "chemical_potentials_against_the_elements_eV": {"Si": 0.0, "Mg": -0.48, "Ir": -0.24}, "cells": [{"contact_face": "(10-11)", "contact_strains_percent": [5.3, 1.1], "area_angstrom2": 104.6, "formula": "Ir64Mg30Si140", "electron_barrier_eV": 0.65, "hole_barrier_eV": 0.47, "interface_energy_J_per_m2": -0.77, "k_mesh": [6, 2, 1], "largest_force_eV_per_angstrom": 0.119, "relaxation_settled": true, "thickest_mixed_layer_angstrom": 2.5, "contact_atoms": 94, "contact_atoms_over_3.6_angstrom_from_the_semiconductors": 51, "structure_from_the_learned_potential": {"lattice_angstrom": [[0.0, 5.44, 0.0], [-19.232, 0.0, 0.0], [9.61, 0.127, 40.791]], "species": ["Mg", "Mg", "Ir", "Ir", "Ir", "Ir", "Mg", "Mg", "Ir", "Ir", "Mg", "Mg", "Ir", "Ir", "Ir", "Ir", "Ir", "Ir", "Si", "Si", "Si", "Si", "Mg", "Mg", "Si", "Si", "Si", "Si", "Si", "Si", "Ir", "Ir", "Ir", "Ir", "Ir", "Ir", "Si", "Si", "Si", "Si", "Si", "Si", "Si", "Si", "Si", "Si", "Si", "Si", "Si", "Si", "Si", "Si", "Si", "Si", "Si", "Si", "Si", "Si", "Si", "Si", "Si", "Si", "Si", "Si", "Si", "Si", "Si", "Si", "Si", "Si", "Si", "Si", "Si", "Si", "Si", "Si", "Si", "Si", "Si", "Si", "Si", "Si", "Si", "Si", "Si", "Si", "Si", "Si", "Si", "Si", "Si", "Si", "Si", "Si", "Si", "Si", "Si", "Si", "Si", "Si", "Si", "Si", "Si", "Si", "Si", "Si", "Si", "Si", "Si", "Si", "Si", "Si", "Si", "Si", "Si", "Si", "Si", "Si", "Si", "Si", "Si", "Si", "Si", "Si", "Si", "Si", "Si", "Si", "Si", "Si", "Si", "Si", "Si", "Si", "Si", "Si", "Si", "Si", "Si", "Si", "Si", "Si", "Si", "Si", "Si", "Si", "Si", "Si", "Si", "Si", "Si", "Si", "Si", "Si", "Si", "Si", "Ir", "Si", "Ir", "Ir", "Ir", "Ir", "Si", "Si", "Si", "Si", "Si", "Si", "Si", "Si", "Si", "Mg", "Ir", "Ir", "Mg", "Mg", "Ir", "Ir", "Mg", "Ir", "Ir", "Ir", "Ir", "Ir", "Mg", "Mg", "Ir", "Ir", "Mg", "Mg", "Ir", "Ir", "Mg", "Mg", "Ir", "Ir", "Mg", "Mg", "Ir", "Ir", "Ir", "Ir", "Ir", "Ir", "Ir", "Ir", "Ir", "Ir", "Mg", "Mg", "Ir", "Ir", "Mg", "Mg", "Ir", "Ir", "Mg", "Mg", "Ir", "Ir", "Mg", "Mg", "Ir", "Ir", "Ir", "Ir", "Ir", "Ir", "Ir", "Ir", "Ir", "Ir", "Mg", "Mg"], "cartesian_positions_angstrom": [[-17.415, 1.8, -17.684], [-7.815, 4.502, -17.741], [-14.22, 1.872, -17.525], [-4.635, 4.57, -17.545], [-2.17, 4.658, -17.23], [-11.743, 1.932, -17.254], [-6.238, 1.719, -17.046], [-15.75, 4.473, -16.905], [-8.991, 1.512, -16.546], [-18.509, 4.195, -16.477], [-0.962, 1.876, -16.321], [-10.653, 4.599, -16.36], [-6.195, 4.259, -15.527], [-15.788, 1.566, -15.402], [-13.549, 3.521, -15.377], [-13.072, 0.783, -15.329], [-3.376, 3.306, -15.248], [-3.788, 0.57, -15.228], [-8.198, 3.025, -15.033], [-17.66, 0.215, -14.881], [-8.171, 0.116, -14.847], [-17.728, 2.827, -14.647], [-1.212, 4.574, -14.598], [-10.841, 1.897, -14.54], [-5.335, 2.315, -14.497], [-15.04, 5.04, -14.098], [-11.95, 4.646, -13.994], [-2.18, 1.767, -13.941], [-14.238, 2.12, -13.695], [-4.375, 4.571, -13.464], [-9.73, 4.076, -13.386], [-0.002, 1.131, -13.294], [-6.237, 0.567, -13.299], [-6.991, 3.331, -12.938], [-17.121, 4.377, -12.837], [-13.366, 0.355, -12.414], [-8.105, 5.289, -11.972], [-8.897, 2.309, -11.916], [-17.948, 2.449, -11.799], [-0.051, 4.646, -11.721], [-1.454, 2.588, -11.634], [-11.457, 4.165, -11.628], [-15.116, 4.313, -11.592], [-5.498, 2.13, -11.573], [-3.643, 3.669, -11.457], [-13.348, 2.724, -11.467], [-17.374, 1.431, -9.674], [-11.425, 0.089, -9.685], [-9.547, 1.566, -9.677], [-3.783, 5.282, -9.655], [-1.889, 1.33, -9.617], [-13.452, 1.315, -9.615], [-7.778, 0.037, -9.604], [-15.441, 0.061, -9.597], [-19.22, 5.445, -9.522], [-5.746, 1.171, -9.504], [-11.523, 4.16, -7.724], [-17.294, 2.727, -7.708], [-7.695, 4.048, -7.732], [-5.745, 2.693, -7.699], [-1.923, 2.678, -7.681], [-13.44, 2.774, -7.718], [-15.393, 4.102, -7.697], [-9.646, 2.769, -7.677], [-3.814, 4.049, -7.662], [-19.231, 4.036, -7.667], [-13.457, 1.398, -5.79], [-9.617, 1.363, -5.78], [-5.773, 1.357, -5.763], [-1.913, 1.337, -5.757], [-17.301, 1.357, -5.781], [-11.548, 0.022, -5.768], [-7.693, -0.011, -5.796], [-3.847, -0.002, -5.763], [0.01, -0.012, -5.767], [-15.372, 0.012, -5.768], [-11.539, 4.08, -3.846], [-7.693, 4.08, -3.846], [-3.846, 4.08, -3.846], [0.0, 4.08, -3.846], [-15.386, 4.08, -3.846], [-9.616, 2.72, -3.846], [-5.77, 2.72, -3.846], [-1.923, 2.72, -3.846], [-17.309, 2.72, -3.846], [-13.462, 2.72, -3.846], [-9.616, 1.36, -1.923], [-5.77, 1.36, -1.923], [-1.923, 1.36, -1.923], [-17.309, 1.36, -1.923], [-13.462, 1.36, -1.923], [-7.693, 0.0, -1.923], [-3.846, 0.0, -1.923], [-19.232, 0.0, -1.923], [-15.386, 0.0, -1.923], [-11.539, 0.0, -1.923], [-7.693, 4.08, 0.0], [-3.846, 4.08, 0.0], [0.0, 4.08, 0.0], [-15.386, 4.08, 0.0], [-11.539, 4.08, 0.0], [-5.77, 2.72, 0.0], [-1.923, 2.72, 0.0], [-17.309, 2.72, 0.0], [-13.462, 2.72, 0.0], [-9.616, 2.72, 0.0], [-5.77, 1.36, 1.923], [-1.923, 1.36, 1.923], [-17.309, 1.36, 1.923], [-13.462, 1.36, 1.923], [-9.616, 1.36, 1.923], [-3.846, 0.0, 1.923], [-19.232, 0.0, 1.923], [-15.386, 0.0, 1.923], [-11.539, 0.0, 1.923], [-7.693, 0.0, 1.923], [-3.846, 4.08, 3.846], [0.0, 4.08, 3.846], [-15.386, 4.08, 3.846], [-11.539, 4.08, 3.846], [-7.693, 4.08, 3.846], [-1.923, 2.72, 3.846], [-17.309, 2.72, 3.846], [-13.462, 2.72, 3.846], [-9.616, 2.72, 3.846], [-5.77, 2.72, 3.846], [-1.93, 1.355, 5.8], [-17.315, 1.333, 5.741], [-13.46, 1.341, 5.78], [-9.626, 1.411, 5.828], [-5.764, 1.365, 5.779], [-0.014, -0.022, 5.766], [-15.378, 0.017, 5.703], [-11.534, 0.012, 5.774], [-7.704, 0.032, 5.771], [-3.846, -0.017, 5.794], [-15.357, 4.052, 7.535], [-19.207, 3.999, 7.649], [-11.636, 4.099, 7.692], [-17.256, 2.71, 7.632], [-5.793, 2.735, 7.714], [-9.64, 2.824, 7.775], [-7.69, 4.164, 7.731], [-3.837, 4.068, 7.758], [-13.479, 2.666, 7.733], [-1.924, 2.672, 7.776], [-17.072, 1.263, 9.447], [-15.091, 5.261, 9.514], [-19.064, 5.392, 9.501], [-12.558, 5.015, 9.668], [-5.724, 1.448, 9.691], [-7.649, 0.028, 9.721], [-9.429, 1.615, 9.785], [-3.824, 5.37, 9.739], [-1.819, 1.233, 9.693], [-13.355, 2.075, 10.113], [-4.92, 3.453, 10.723], [-16.088, 3.812, 11.038], [-7.886, 3.604, 11.184], [-11.437, 0.988, 11.219], [-15.573, 1.484, 11.318], [-12.148, 3.703, 11.587], [-18.491, 4.403, 11.534], [-9.711, 4.869, 11.923], [-9.783, 2.44, 12.027], [-1.452, 1.806, 11.948], [-14.274, 4.571, 12.397], [-17.643, 1.613, 12.394], [-6.065, 4.457, 12.495], [-4.417, 2.155, 12.49], [-13.393, 1.881, 12.603], [-2.863, 4.626, 12.648], [-19.2, 3.064, 13.28], [-0.097, 0.34, 13.297], [-7.335, 2.005, 13.459], [-16.804, 4.569, 13.632], [-9.913, 0.869, 13.773], [-10.056, 3.632, 14.003], [-12.224, 4.999, 14.077], [-2.633, 1.824, 13.966], [-5.151, 0.594, 14.076], [-14.624, 0.648, 14.224], [-14.457, 3.258, 14.391], [-4.951, 3.436, 14.404], [-7.607, 4.777, 15.177], [-17.096, 1.938, 15.192], [-18.798, 4.513, 15.535], [-9.009, 2.112, 15.719], [-11.953, 2.251, 15.669], [-2.448, 4.634, 15.617], [-6.387, 1.971, 16.108], [-16.028, 4.665, 16.109], [-10.236, 4.844, 16.546], [-0.729, 1.895, 16.229], [-3.837, 1.818, 16.314], [-13.527, 4.748, 16.406], [-5.144, 4.691, 17.048], [-14.692, 1.957, 17.046], [-7.906, 0.612, 17.689], [-17.588, 3.244, 17.577], [-7.844, 3.376, 17.715], [-17.641, 0.583, 17.547], [-0.575, 4.617, 17.898], [-10.105, 2.005, 18.016], [-2.745, 0.585, 18.186], [-12.316, 3.442, 18.223], [-2.772, 3.195, 18.168], [-12.312, 0.62, 18.175], [-5.443, 1.958, 18.835], [-15.077, 4.669, 18.807], [-6.804, 4.759, 19.476], [-16.49, 1.909, 19.361], [-0.347, 1.93, 19.389], [-9.904, 4.721, 19.522], [-4.234, 4.643, 19.813], [-13.848, 1.975, 19.798], [-8.19, 1.992, 20.208], [-17.828, 4.664, 20.109], [-1.629, 4.586, 20.265], [-11.262, 1.951, 20.341], [-3.028, 1.928, 20.797], [-12.642, 4.709, 20.801], [-5.749, 3.244, 21.428], [-15.33, 0.516, 21.374], [-5.697, 0.619, 21.491], [-15.344, 3.345, 21.398], [-17.615, 1.923, 21.637], [-7.982, 4.673, 21.728], [-0.487, 3.329, 22.071], [-10.115, 0.644, 22.14], [-0.608, 0.605, 22.031], [-10.221, 3.376, 22.098], [-3.398, 4.67, 22.586], [-13.018, 1.984, 22.655]]}, "structure_relaxed_in_r2scan": {"lattice_angstrom": [[0.0, 5.44, 0.0], [-19.232, 0.0, 0.0], [9.457, 0.114, 40.767]], "species": ["Mg", "Mg", "Ir", "Ir", "Ir", "Ir", "Mg", "Mg", "Ir", "Ir", "Mg", "Mg", "Ir", "Ir", "Ir", "Ir", "Ir", "Ir", "Si", "Si", "Si", "Si", "Mg", "Mg", "Si", "Si", "Si", "Si", "Si", "Si", "Ir", "Ir", "Ir", "Ir", "Ir", "Ir", "Si", "Si", "Si", "Si", "Si", "Si", "Si", "Si", "Si", "Si", "Si", "Si", "Si", "Si", "Si", "Si", "Si", "Si", "Si", "Si", "Si", "Si", "Si", "Si", "Si", "Si", "Si", "Si", "Si", "Si", "Si", "Si", "Si", "Si", "Si", "Si", "Si", "Si", "Si", "Si", "Si", "Si", "Si", "Si", "Si", "Si", "Si", "Si", "Si", "Si", "Si", "Si", "Si", "Si", "Si", "Si", "Si", "Si", "Si", "Si", "Si", "Si", "Si", "Si", "Si", "Si", "Si", "Si", "Si", "Si", "Si", "Si", "Si", "Si", "Si", "Si", "Si", "Si", "Si", "Si", "Si", "Si", "Si", "Si", "Si", "Si", "Si", "Si", "Si", "Si", "Si", "Si", "Si", "Si", "Si", "Si", "Si", "Si", "Si", "Si", "Si", "Si", "Si", "Si", "Si", "Si", "Si", "Si", "Si", "Si", "Si", "Si", "Si", "Si", "Si", "Si", "Si", "Si", "Si", "Si", "Ir", "Si", "Ir", "Ir", "Ir", "Ir", "Si", "Si", "Si", "Si", "Si", "Si", "Si", "Si", "Si", "Mg", "Ir", "Ir", "Mg", "Mg", "Ir", "Ir", "Mg", "Ir", "Ir", "Ir", "Ir", "Ir", "Mg", "Mg", "Ir", "Ir", "Mg", "Mg", "Ir", "Ir", "Mg", "Mg", "Ir", "Ir", "Mg", "Mg", "Ir", "Ir", "Ir", "Ir", "Ir", "Ir", "Ir", "Ir", "Ir", "Ir", "Mg", "Mg", "Ir", "Ir", "Mg", "Mg", "Ir", "Ir", "Mg", "Mg", "Ir", "Ir", "Mg", "Mg", "Ir", "Ir", "Ir", "Ir", "Ir", "Ir", "Ir", "Ir", "Ir", "Ir", "Mg", "Mg"], "cartesian_positions_angstrom": [[-17.382, 1.826, -17.707], [-7.769, 4.519, -17.781], [-14.19, 1.917, -17.506], [-4.616, 4.568, -17.501], [-2.114, 4.676, -17.141], [-11.705, 1.967, -17.216], [-6.228, 1.723, -17.063], [-15.751, 4.506, -16.939], [-8.987, 1.511, -16.535], [-18.504, 4.181, -16.428], [-0.966, 1.884, -16.301], [-10.651, 4.606, -16.37], [-6.221, 4.23, -15.534], [-15.81, 1.588, -15.444], [-13.601, 3.565, -15.337], [-13.07, 0.789, -15.351], [-3.334, 3.263, -15.231], [-3.774, 0.551, -15.218], [-8.209, 3.012, -15.022], [-17.643, 0.218, -14.862], [-8.174, 0.122, -14.852], [-17.694, 2.836, -14.618], [-1.163, 4.539, -14.545], [-10.818, 1.856, -14.498], [-5.332, 2.297, -14.525], [-15.107, 5.088, -14.13], [-11.927, 4.655, -14.029], [-2.153, 1.714, -13.934], [-14.293, 2.115, -13.705], [-4.396, 4.508, -13.484], [-9.724, 4.101, -13.396], [0.019, 1.12, -13.252], [-6.222, 0.546, -13.318], [-7.0, 3.31, -12.938], [-17.129, 4.417, -12.797], [-13.348, 0.34, -12.514], [-8.06, 5.258, -11.97], [-8.94, 2.345, -11.897], [-17.914, 2.458, -11.772], [-0.032, 4.653, -11.667], [-1.41, 2.594, -11.62], [-11.542, 4.17, -11.644], [-15.064, 4.332, -11.618], [-5.525, 2.11, -11.583], [-3.63, 3.622, -11.478], [-13.396, 2.643, -11.488], [-17.366, 1.445, -9.646], [-11.468, 0.058, -9.686], [-9.587, 1.544, -9.673], [-3.774, 5.27, -9.672], [-1.899, 1.344, -9.612], [-13.483, 1.301, -9.58], [-7.798, 0.034, -9.607], [-15.463, 0.026, -9.592], [-19.226, 5.468, -9.489], [-5.753, 1.158, -9.52], [-11.528, 4.155, -7.713], [-17.304, 2.724, -7.684], [-7.706, 4.036, -7.742], [-5.747, 2.684, -7.717], [-1.935, 2.68, -7.675], [-13.454, 2.773, -7.711], [-15.411, 4.098, -7.679], [-9.656, 2.762, -7.679], [-3.82, 4.049, -7.67], [-19.24, 4.033, -7.657], [-13.463, 1.398, -5.781], [-9.618, 1.356, -5.784], [-5.779, 1.362, -5.77], [-1.924, 1.335, -5.754], [-17.311, 1.35, -5.771], [-11.552, 0.025, -5.765], [-7.69, -0.018, -5.806], [-3.857, -0.003, -5.768], [-0.002, -0.014, -5.762], [-15.377, 0.016, -5.762], [-11.539, 4.08, -3.846], [-7.693, 4.08, -3.846], [-3.846, 4.08, -3.846], [0.0, 4.08, -3.846], [-15.386, 4.08, -3.846], [-9.616, 2.72, -3.846], [-5.77, 2.72, -3.846], [-1.923, 2.72, -3.846], [-17.309, 2.72, -3.846], [-13.462, 2.72, -3.846], [-9.616, 1.36, -1.923], [-5.77, 1.36, -1.923], [-1.923, 1.36, -1.923], [-17.309, 1.36, -1.923], [-13.462, 1.36, -1.923], [-7.693, 0.0, -1.923], [-3.846, 0.0, -1.923], [-19.232, 0.0, -1.923], [-15.386, 0.0, -1.923], [-11.539, 0.0, -1.923], [-7.693, 4.08, 0.0], [-3.846, 4.08, 0.0], [0.0, 4.08, 0.0], [-15.386, 4.08, 0.0], [-11.539, 4.08, 0.0], [-5.77, 2.72, 0.0], [-1.923, 2.72, 0.0], [-17.309, 2.72, 0.0], [-13.462, 2.72, 0.0], [-9.616, 2.72, 0.0], [-5.77, 1.36, 1.923], [-1.923, 1.36, 1.923], [-17.309, 1.36, 1.923], [-13.462, 1.36, 1.923], [-9.616, 1.36, 1.923], [-3.846, 0.0, 1.923], [-19.232, 0.0, 1.923], [-15.386, 0.0, 1.923], [-11.539, 0.0, 1.923], [-7.693, 0.0, 1.923], [-3.846, 4.08, 3.846], [0.0, 4.08, 3.846], [-15.386, 4.08, 3.846], [-11.539, 4.08, 3.846], [-7.693, 4.08, 3.846], [-1.923, 2.72, 3.846], [-17.309, 2.72, 3.846], [-13.462, 2.72, 3.846], [-9.616, 2.72, 3.846], [-5.77, 2.72, 3.846], [-1.919, 1.362, 5.801], [-17.306, 1.326, 5.738], [-13.442, 1.33, 5.77], [-9.617, 1.422, 5.835], [-5.757, 1.365, 5.778], [-0.007, -0.019, 5.769], [-15.364, 0.014, 5.703], [-11.518, 0.013, 5.766], [-7.697, 0.032, 5.774], [-3.834, -0.009, 5.79], [-15.326, 4.026, 7.519], [-19.189, 4.009, 7.656], [-11.624, 4.118, 7.691], [-17.243, 2.712, 7.63], [-5.779, 2.737, 7.708], [-9.628, 2.831, 7.786], [-7.672, 4.168, 7.729], [-3.826, 4.077, 7.742], [-13.442, 2.649, 7.72], [-1.909, 2.686, 7.776], [-17.036, 1.251, 9.423], [-15.08, 5.259, 9.479], [-19.052, 5.416, 9.507], [-12.54, 5.05, 9.665], [-5.705, 1.436, 9.684], [-7.626, 0.027, 9.72], [-9.375, 1.631, 9.794], [-3.82, 5.37, 9.735], [-1.819, 1.237, 9.681], [-13.349, 2.072, 10.104], [-4.866, 3.414, 10.718], [-16.084, 3.807, 10.998], [-7.852, 3.678, 11.268], [-11.424, 1.008, 11.232], [-15.535, 1.514, 11.278], [-12.106, 3.717, 11.548], [-18.476, 4.384, 11.525], [-9.716, 4.914, 11.901], [-9.784, 2.509, 11.985], [-1.415, 1.779, 11.935], [-14.263, 4.496, 12.418], [-17.522, 1.596, 12.492], [-5.982, 4.453, 12.481], [-4.379, 2.107, 12.486], [-13.391, 1.901, 12.583], [-2.813, 4.591, 12.656], [-19.166, 3.032, 13.274], [-0.059, 0.34, 13.305], [-7.274, 1.942, 13.42], [-16.787, 4.54, 13.603], [-9.877, 0.925, 13.743], [-9.986, 3.668, 14.008], [-12.179, 5.034, 14.044], [-2.589, 1.864, 13.936], [-5.071, 0.515, 14.088], [-14.603, 0.65, 14.198], [-14.439, 3.254, 14.425], [-4.909, 3.4, 14.402], [-7.585, 4.792, 15.14], [-17.034, 1.923, 15.212], [-18.847, 4.431, 15.492], [-8.976, 2.144, 15.702], [-11.912, 2.317, 15.687], [-2.43, 4.59, 15.651], [-6.347, 1.962, 16.095], [-15.996, 4.66, 16.073], [-10.264, 4.901, 16.534], [-0.734, 1.846, 16.229], [-3.794, 1.818, 16.285], [-13.501, 4.792, 16.392], [-5.158, 4.713, 17.059], [-14.659, 1.938, 17.094], [-7.912, 0.62, 17.649], [-17.569, 3.266, 17.545], [-7.836, 3.37, 17.683], [-17.655, 0.559, 17.516], [-0.568, 4.587, 17.901], [-10.107, 2.039, 18.027], [-2.763, 0.578, 18.195], [-12.33, 3.468, 18.243], [-2.8, 3.183, 18.188], [-12.306, 0.63, 18.196], [-5.468, 1.958, 18.809], [-15.082, 4.647, 18.802], [-6.879, 4.762, 19.489], [-16.539, 1.887, 19.349], [-0.379, 1.923, 19.344], [-9.946, 4.712, 19.5], [-4.298, 4.628, 19.799], [-13.89, 1.964, 19.812], [-8.27, 1.984, 20.174], [-17.906, 4.652, 20.075], [-1.699, 4.601, 20.229], [-11.326, 1.978, 20.31], [-3.11, 1.917, 20.796], [-12.722, 4.702, 20.816], [-5.876, 3.238, 21.381], [-15.443, 0.493, 21.348], [-5.809, 0.669, 21.453], [-15.456, 3.333, 21.381], [-17.727, 1.905, 21.598], [-8.104, 4.68, 21.717], [-0.597, 3.314, 22.063], [-10.252, 0.634, 22.141], [-0.714, 0.606, 22.026], [-10.312, 3.365, 22.118], [-3.537, 4.648, 22.548], [-13.131, 1.958, 22.613]]}}], "notes_on_the_results": {"notes": ["in its cell the two crystals have mixed, so the interface isn't abrupt: the barrier there is that of the mixed layer found, and not of the contact's own crystal and face, and the interface energy includes the heat of that reaction, as far as this thin cell and short search let it go", "the search could add or remove atoms at the chemical potentials given, as if from a reservoir, and the interface energy includes what that gained; had the two crystals been their only source, with pure elements left over, the same cells would give −0.69 J/m², or less if those elements reacted in turn"]}, "run_times": ["structure search with the learned potential PET-MAD (234 atoms): 1,447 s on 16 vCPUs (AMD EPYC).", "r²SCAN relaxation in our DFT code (234 atoms): 1,015 s on 16 vCPUs (AMD EPYC).", "r²SCAN single point in our DFT code (234 atoms): 1,219 s on 60 vCPUs (Intel Xeon)."]}